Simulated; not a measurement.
{"formula": "Cu2NiTi3(PO4)6", "space_group": "P1", "property": "electric field gradients and quadrupole couplings", "method": {"name": "r²SCAN+U (U = 3 eV on Cu, 2.4 eV on Ni and 1.4 eV on Ti)", "program": "our DFT code", "known_error": "In our tests on 74 crystals, none a known magnet or with a U, 83 quadrupole couplings lay typically 10% from the measured ones, but small ones can be far off, and in four salts with nearly degenerate d orbitals Fe's Mössbauer splittings were mostly 1.6 to 3 times too large."}, "notes": ["The gradients are for atoms at rest. Vzz is the tensor's principal value of largest size. A coupling is the size of eQVzz/h, for the isotope's tabulated quadrupole moment Q (Stone, IAEA, INDC(NDS)-0833, 2021). A site's number counts its element's sites in the structure's order.", "The gradient at Ni is less sure than the known error says. In our repeats of gradients over 0.3 × 10²¹ V/m² that passed our other checks, our DFT code's and VASP's sizes differed by over a quarter at 17 of 48 sites of Ni and 12 of 44 of Ir, against 4% of all others.", "The gradients are those of the magnetic state, whose order, uneven filling of the orbitals or slight distortion can give a site a gradient or an asymmetry that the structure's symmetry forbids. Where it makes a site's atoms differ, the largest is given. An NQR line leaves out the hyperfine field of that order, which would split it.", "The remaining notes are on the crystal's structure and ground state.", "In our tests on ten oxides and oxychlorides of divalent Cu, the gap in r²SCAN with a U missed measured ones by 0.4 eV on average, and was from 1.0 too narrow to 0.4 too wide.", "r²SCAN+U can choose the wrong magnetic order, or give one to a crystal that really has none.", "Where Cu is beyond divalent, the gap and the moments can be false: r²SCAN with a U gave both to LaCuO₃, whose films are paramagnetic metals (Wang et al., arXiv:2504.07369, 2025).", "With a U, an order of the d orbitals can distort a crystal far more than it really does."], "caution": "Some of these results are doubtful; see the notes after them.", "structure": {"cell": {"a": 8.256, "b": 8.515, "c": 8.519, "alpha": 60.48, "beta": 61.14, "gamma": 61.11}, "sites": [["Cu", "1a", 0, 0, 0], ["Cu", "1a", 0.5003, 0.4953, 0.5093], ["Ni", "1a", 0.861, 0.8615, 0.8643], ["Ti", "1a", 0.1389, 0.1511, 0.1454], ["Ti", "1a", 0.3564, 0.3604, 0.3568], ["Ti", "1a", 0.6418, 0.653, 0.6494], ["P", "1a", 0.0547, 0.4714, 0.7527], ["P", "1a", 0.2502, 0.9609, 0.5476], ["P", "1a", 0.4478, 0.7615, 0.0416], ["P", "1a", 0.5521, 0.253, 0.9643], ["P", "1a", 0.7533, 0.0508, 0.462], ["P", "1a", 0.9446, 0.5412, 0.2587], ["O", "1a", 0.0322, 0.6221, 0.8084], ["O", "1a", 0.0589, 0.2755, 0.9129], ["O", "1a", 0.0944, 0.9574, 0.7396], ["O", "1a", 0.1033, 0.4733, 0.3444], ["O", "1a", 0.1849, 0.0092, 0.383], ["O", "1a", 0.2474, 0.927, 0.0457], ["O", "1a", 0.2566, 0.4396, 0.5895], ["O", "1a", 0.3344, 0.1154, 0.4882], ["O", "1a", 0.3855, 0.1877, 0.0101], ["O", "1a", 0.4106, 0.7632, 0.5617], ["O", "1a", 0.413, 0.6018, 0.2366], ["O", "1a", 0.4938, 0.6965, 0.8795], ["O", "1a", 0.495, 0.3315, 0.118], ["O", "1a", 0.5647, 0.4137, 0.7697], ["O", "1a", 0.5939, 0.2511, 0.4284], ["O", "1a", 0.6051, 0.8197, 0.0132], ["O", "1a", 0.684, 0.8891, 0.507], ["O", "1a", 0.7439, 0.5536, 0.4215], ["O", "1a", 0.7466, 0.0927, 0.9628], ["O", "1a", 0.8132, 0.0192, 0.616], ["O", "1a", 0.8876, 0.522, 0.6833], ["O", "1a", 0.9132, 0.0602, 0.2631], ["O", "1a", 0.9464, 0.7321, 0.1047], ["O", "1a", 0.986, 0.3838, 0.1917]], "relaxed_in": "r²SCAN+U (U = 3 eV on Cu, 2.4 eV on Ni and 1.4 eV on Ti)", "starting_structure": "a calculated one from the Materials Project"}, "values": {"sites": {"Cu1": {"Vzz_1e21_V_per_m2": 26.6, "asymmetry": 0.3, "Vzz_axis": "towards a neighbouring O", "isotope": "63Cu", "quadrupole_coupling_size_MHz": 141, "highest_NQR_line_MHz": 71.7}, "Cu2": {"Vzz_1e21_V_per_m2": 24.8, "asymmetry": 0.43, "Vzz_axis": "towards a neighbouring O", "isotope": "63Cu", "quadrupole_coupling_size_MHz": 132, "highest_NQR_line_MHz": 68.0}, "Ni": {"Vzz_1e21_V_per_m2": 1.38, "asymmetry": 0.74, "isotope": "61Ni", "quadrupole_coupling_size_MHz": 5.4, "highest_NQR_line_MHz": 2.94}, "Ti1": {"Vzz_1e21_V_per_m2": 2.53, "asymmetry": 0.47, "isotope": "49Ti", "quadrupole_coupling_size_MHz": 15.1, "highest_NQR_line_MHz": 3.17}, "Ti2": {"Vzz_1e21_V_per_m2": 2.55, "asymmetry": 0.18, "isotope": "49Ti", "quadrupole_coupling_size_MHz": 15.2, "highest_NQR_line_MHz": 3.25}, "Ti3": {"Vzz_1e21_V_per_m2": 2.13, "asymmetry": 0.54, "isotope": "49Ti", "quadrupole_coupling_size_MHz": 12.7, "highest_NQR_line_MHz": 2.64}, "P1": {"Vzz_1e21_V_per_m2": -3.73, "asymmetry": 0.18}, "P2": {"Vzz_1e21_V_per_m2": -2.54, "asymmetry": 0.78}, "P3": {"Vzz_1e21_V_per_m2": -3.54, "asymmetry": 0.46}, "P4": {"Vzz_1e21_V_per_m2": 1.86, "asymmetry": 0.7}, "P5": {"Vzz_1e21_V_per_m2": -3.67, "asymmetry": 0.21}, "P6": {"Vzz_1e21_V_per_m2": -3.04, "asymmetry": 0.34}, "O1": {"Vzz_1e21_V_per_m2": 9.14, "asymmetry": 0.23, "isotope": "17O", "quadrupole_coupling_size_MHz": 5.66, "highest_NQR_line_MHz": 1.68}, "O2": {"Vzz_1e21_V_per_m2": 9.41, "asymmetry": 0.56, "isotope": "17O", "quadrupole_coupling_size_MHz": 5.83, "highest_NQR_line_MHz": 1.66}, "O3": {"Vzz_1e21_V_per_m2": 10.1, "asymmetry": 0.55, "isotope": "17O", "quadrupole_coupling_size_MHz": 6.27, "highest_NQR_line_MHz": 1.79}, "O4": {"Vzz_1e21_V_per_m2": 9.54, "asymmetry": 0.13, "isotope": "17O", "quadrupole_coupling_size_MHz": 5.91, "highest_NQR_line_MHz": 1.77}, "O5": {"Vzz_1e21_V_per_m2": 10.0, "asymmetry": 0.16, "isotope": "17O", "quadrupole_coupling_size_MHz": 6.21, "highest_NQR_line_MHz": 1.85}, "O6": {"Vzz_1e21_V_per_m2": 9.88, "asymmetry": 0.94, "isotope": "17O", "quadrupole_coupling_size_MHz": 6.12, "highest_NQR_line_MHz": 1.63}, "O7": {"Vzz_1e21_V_per_m2": 9.97, "asymmetry": 0.92, "isotope": "17O", "quadrupole_coupling_size_MHz": 6.17, "highest_NQR_line_MHz": 1.65}, "O8": {"Vzz_1e21_V_per_m2": 9.54, "asymmetry": 0.11, "isotope": "17O", "quadrupole_coupling_size_MHz": 5.9, "highest_NQR_line_MHz": 1.77}, "O9": {"Vzz_1e21_V_per_m2": 9.86, "asymmetry": 0.05, "isotope": "17O", "quadrupole_coupling_size_MHz": 6.11, "highest_NQR_line_MHz": 1.83}, "O10": {"Vzz_1e21_V_per_m2": 9.49, "asymmetry": 0.74, "isotope": "17O", "quadrupole_coupling_size_MHz": 5.88, "highest_NQR_line_MHz": 1.62}, "O11": {"Vzz_1e21_V_per_m2": 9.39, "asymmetry": 0.46, "isotope": "17O", "quadrupole_coupling_size_MHz": 5.81, "highest_NQR_line_MHz": 1.68}, "O12": {"Vzz_1e21_V_per_m2": 9.77, "asymmetry": 0.08, "isotope": "17O", "quadrupole_coupling_size_MHz": 6.05, "highest_NQR_line_MHz": 1.81}, "O13": {"Vzz_1e21_V_per_m2": 9.65, "asymmetry": 0.1, "isotope": "17O", "quadrupole_coupling_size_MHz": 5.97, "highest_NQR_line_MHz": 1.79}, "O14": {"Vzz_1e21_V_per_m2": 9.43, "asymmetry": 0.67, "isotope": "17O", "quadrupole_coupling_size_MHz": 5.84, "highest_NQR_line_MHz": 1.63}, "O15": {"Vzz_1e21_V_per_m2": 9.67, "asymmetry": 0.67, "isotope": "17O", "quadrupole_coupling_size_MHz": 5.99, "highest_NQR_line_MHz": 1.67}, "O16": {"Vzz_1e21_V_per_m2": 9.6, "asymmetry": 0.19, "isotope": "17O", "quadrupole_coupling_size_MHz": 5.94, "highest_NQR_line_MHz": 1.77}, "O17": {"Vzz_1e21_V_per_m2": 9.84, "asymmetry": 0.1, "isotope": "17O", "quadrupole_coupling_size_MHz": 6.09, "highest_NQR_line_MHz": 1.82}, "O18": {"Vzz_1e21_V_per_m2": 10.0, "asymmetry": 0.97, "isotope": "17O", "quadrupole_coupling_size_MHz": 6.21, "highest_NQR_line_MHz": 1.65}, "O19": {"Vzz_1e21_V_per_m2": 10.8, "asymmetry": 0.61, "isotope": "17O", "quadrupole_coupling_size_MHz": 6.66, "highest_NQR_line_MHz": 1.88}, "O20": {"Vzz_1e21_V_per_m2": 9.54, "asymmetry": 0.14, "isotope": "17O", "quadrupole_coupling_size_MHz": 5.9, "highest_NQR_line_MHz": 1.76}, "O21": {"Vzz_1e21_V_per_m2": 9.77, "asymmetry": 0.08, "isotope": "17O", "quadrupole_coupling_size_MHz": 6.04, "highest_NQR_line_MHz": 1.81}, "O22": {"Vzz_1e21_V_per_m2": 9.47, "asymmetry": 0.64, "isotope": "17O", "quadrupole_coupling_size_MHz": 5.86, "highest_NQR_line_MHz": 1.65}, "O23": {"Vzz_1e21_V_per_m2": 9.68, "asymmetry": 0.52, "isotope": "17O", "quadrupole_coupling_size_MHz": 5.99, "highest_NQR_line_MHz": 1.71}, "O24": {"Vzz_1e21_V_per_m2": 9.99, "asymmetry": 0.15, "isotope": "17O", "quadrupole_coupling_size_MHz": 6.18, "highest_NQR_line_MHz": 1.85}}}, "ground_state": {"method": "r²SCAN+U", "program": "our DFT code", "energy_above_hull_meV_per_atom": 41, "magnetic_order": "antiferromagnetic"}, "notes_on_the_results": {"notes": ["By Löwdin's projections, Cu1's d orbitals hold 9.18 electrons, and dxy + dx²−y² − (dxz + dyz)/2 − dz² is +0.76, with z along the axis of Vzz; Cu2's d orbitals hold 9.20 electrons, and dxy + dx²−y² − (dxz + dyz)/2 − dz² is +0.73, with z along the axis of Vzz. These counts move charge from anions to cations, so they compare only between sites with like neighbours, and to about 0.03 electron. A positive imbalance makes Vzz more positive, but uneven p orbitals, which aren't counted, often outweigh it.", "Where the asymmetry is near 1, Vzz's sign and axis say little.", "The remaining notes are on the crystal's structure and ground state.", "The crystal's relaxation began in space group R3 with 36 atoms in the primitive cell, and didn't keep that symmetry.", "The electrons with a U may settle in several states, and this is the lowest that a search found in this cell."]}, "run_times": {"this_property": ["Our DFT code, r²SCAN+U single point with electric field gradients (72 atoms, 60 k-points, spin-polarised): 7.5 min on 16 vCPUs (AMD EPYC).", "Our DFT code, r²SCAN+U single point (72 atoms, 60 k-points, spin-polarised): 7.7 min on 16 vCPUs (AMD EPYC).", "Together these used 4.1 vCPU-hours."]}}